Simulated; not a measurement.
{"formula": "Al4SiC4", "space_group": "P6_3mc", "property": "Seebeck coefficient against doping and temperature", "of": {"carriers": "electrons"}, "method": {"name": "Boltzmann equation at a constant relaxation time, on HSE06's bands with spin–orbit coupling, as our own script fitted them to its levels and r²SCAN's", "program": "The DFT code and BoltzTraP2 26.3.1", "known_error": "In our only tests with gaps over 1 eV in r²SCAN, on three oxides and TiCoSb, whose gaps reach 2.2 eV, it fell short of all 14 measured coefficients, typically by a third. Our checks add no k-points between the lines that a note describes, so a value can occasionally be off by several times what they show, above all where many bands cross near an edge, as in a supercell."}, "notes": ["Each mass is that of one parabolic band with as many electrons and the same conductivity or Seebeck coefficient.", "The values without an axis are for grains of all orientations side by side.", "While one sign of carrier conducts, the coefficient depends on how the relaxation time changes with energy, and not on its length. The second set of values has scattering in proportion to the density of states, which in doped crystals missed measurements by more, nearly always falling short, and sometimes had the wrong sign.", "The highest power factor is sought among the dopings of 10¹⁷ to 10²¹ per cm³ that give the coefficient the carriers' own sign, and leave the Fermi level within 0.5 eV of the gap.", "Doping only moves the Fermi level in the static crystal's bands, which is crude at 10²¹ per cm³. Phonon drag and polarons are left out, and whether the crystal can be so doped or so heated isn't calculated.", "The remaining notes are on the crystal's structure and ground state.", "The gap in r²SCAN is typically 20 to 30% too narrow, by our tests."], "caution": "The crystal's structure or ground state is in some doubt; see the notes after the results.", "values": {"net_doping_per_cm3": [1e+18, 1e+19, 1e+20, 1e+21], "seebeck_coefficient_microvolt_per_K": {"300 K": [-456, -262, -100, -25], "600 K": [-551, -354, -171, -49], "900 K": [-607, -410, -220, -70]}, "seebeck_coefficient_with_scattering_by_density_of_states_microvolt_per_K": {"300 K": [-408, -216, -64, -21], "600 K": [-495, -299, -120, -36], "900 K": [-549, -352, -165, -50]}, "seebeck_coefficient_by_axis_microvolt_per_K": {"a": {"300 K": [-458, -265, -103, -28], "600 K": [-557, -360, -178, -53], "900 K": [-616, -418, -229, -75]}, "c": {"300 K": [-449, -255, null, null], "600 K": [null, null, null, null], "900 K": [null, null, null, null]}}, "conductivity_over_relaxation_time_1e18_per_ohm_m_s": {"300 K": [0.083, 0.82, 7.9, 60], "600 K": [0.078, 0.78, 7.5, 59], "900 K": [0.073, 0.73, 7.1, 57]}, "conductivity_over_relaxation_time_by_axis_1e18_per_ohm_m_s": {"a": {"300 K": [0.096, 0.95, 9.3, 82], "600 K": [0.092, 0.92, 9.1, 81], "900 K": [0.09, 0.89, 8.8, 79]}, "c": {"300 K": [0.057, 0.57, null, null], "600 K": [null, null, null, null], "900 K": [null, null, null, null]}}, "undoped_seebeck_coefficient_microvolt_per_K": {"900 K": -787}, "undoped_seebeck_coefficient_with_scattering_by_density_of_states_microvolt_per_K": {"900 K": -1056}, "undoped_seebeck_coefficient_by_axis_microvolt_per_K": {"a": {"900 K": -730}, "c": {"900 K": null}}, "undoped_conductivity_over_relaxation_time_1e18_per_ohm_m_s": {"900 K": 9.7e-05}, "undoped_conductivity_over_relaxation_time_by_axis_1e18_per_ohm_m_s": {"a": {"900 K": 0.00012}, "c": {"900 K": null}}, "undoped_carriers_of_each_sign_per_cm3": {"900 K": 1100000000000000.0}, "fermi_level_above_the_conduction_band_bottom_eV": {"300 K": [-0.07, -0.01, 0.09, 0.39], "600 K": [-0.2, -0.08, 0.07, 0.39], "900 K": [-0.35, -0.17, 0.03, 0.38]}, "conductivity_mass_in_electron_masses": {"300 K": [0.34, 0.34, 0.36, 0.47], "600 K": [0.36, 0.36, 0.38, 0.48], "900 K": [0.39, 0.39, 0.4, 0.49]}, "seebeck_mass_in_electron_masses": {"300 K": [0.75, 0.75, 0.77, 0.83], "600 K": [0.78, 0.78, 0.8, 0.82], "900 K": [0.81, 0.81, 0.82, 0.8]}, "highest_power_factor_over_relaxation_time_1e10_W_per_m_K2_s": {"300 K": 8.1, "600 K": 23, "900 K": 40}, "doping_at_that_power_factor_per_cm3": {"300 K": 6e+19, "600 K": 2e+20, "900 K": 3e+20}, "seebeck_coefficient_at_that_power_factor_microvolt_per_K": {"300 K": -129, "600 K": -131, "900 K": -143}, "gap_of_these_bands_eV": 1.93}, "structure": {"cell": {"a": 3.276, "c": 21.689}, "sites": [["Al", "2a", 0, 0, 0], ["Al", "2b", "1/3", "2/3", 0.0849], ["Al", "2b", "1/3", "2/3", 0.3035], ["Al", "2b", "1/3", "2/3", 0.8956], ["Si", "2a", 0, 0, 0.1858], ["C", "2a", 0, 0, 0.1], ["C", "2a", 0, 0, 0.3488], ["C", "2b", "1/3", "2/3", 0.2132], ["C", "2b", "1/3", "2/3", 0.9836]], "relaxed_in": "r²SCAN", "starting_structure": "a measured one from the Crystallography Open Database"}, "ground_state": {"method": "r²SCAN", "program": "dft", "energy_above_hull_meV_per_atom": 51, "magnetic_order": "none"}, "notes_on_the_results": {"notes": ["The bands are r²SCAN's, corrected by a fit to HSE06's own levels at 45 k-points. Near the edges the fit misses a point that is left out of it by about 1 meV, on average.", "The bands have a gap of 1.93 eV, against a gap of 1.47 eV in r²SCAN with spin–orbit coupling.", "The sums count the calculated bands' states within 1.2 eV of the band edges, with BoltzTraP2's limit on the Fermi function's argument (fd._FD_XMAX) set to 60. For the second set, our script finds the mean squared velocity at each energy in bins of 0.005 meV, on up to eight randomly shifted k-meshes.", "BoltzTraP2 interpolated the bands from 253 k-points that symmetry leaves distinct, and misses further points near the edges by about 3 meV. The crystal's lattice planes lie up to 21.7 Å apart, so each k-point near a band edge was put on a line of 16 across the zone, at right angles to those planes. As a check, the sums were repeated with lines of half as many, and with a Fourier series that is smoother from one line to the next, each time with other random shifts. That changes the given tables of Seebeck coefficients and conductivities by 5% or less, with a coefficient's size taken as at least 86 μV/K and at most 500. Any that it changes by over 5%, or doesn't give, is null, as is an axis's coefficient wherever its conductivity is. So is any mass or power factor that rests on one, or itself changes by over 10%, or whose best doping isn't settled.", "The undoped values hang on the gap, and the coefficient above all on the assumption that electrons and holes have the same relaxation time. At 900 K they hold only for a perfect crystal, since a real one's defects can outnumber so few carriers. At 300 and 600 K so few carriers cross the gap that they aren't given.", "The remaining notes are on the crystal's structure and ground state.", "Learned potentials relaxed some other structures of this formula and put them higher, and DFT didn't calculate them, so one may still be lower."]}, "run_times": {"this_property": ["r²SCAN+SOC single point with band energies, 5 runs (18 atoms, 98 k-points): from 10 s (bands at 7 k-points) to 49 s (bands at 166 k-points) on 16 vCPUs, summing to 1.9 min.", "Gaussian-process model of a hybrid's correction to the bands, 3 runs: 2 s each on 4 vCPUs (AMD EPYC), summing to 6 s.", "HSE06+SOC single point with band energies, 2 runs (18 atoms, 36 k-points, light settings): 2.3 min (bands at 17 k-points) and 2.7 min (bands at 21 k-points) on 16 vCPUs (AMD EPYC).", "BoltzTraP2, band interpolation and Boltzmann transport, 3 runs (18 atoms, 24 bands): from 59 s (145 irreducible k-points) to 2.2 min (253 irreducible k-points) on 4 vCPUs (AMD EPYC), summing to 5.1 min.", "Together these used 2.2 vCPU-hours."]}}